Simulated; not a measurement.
{"film": "amorphous CaMgSi₂O₆", "guest": "Tl", "method": "Plane-wave PAW DFT in our DFT code, at Γ, in fixed periodic cells with one added atom of the guest. Many starts were proposed by a learned potential, and r²SCAN found every structure here, with a cutoff of 330 eV, coarse grids and a held total spin. Energies are single points at those structures, with a free spin and the program's search for lower electronic states, in r²SCAN, r²SCAN+rVV10 and PBEsol at 570 eV, and in HSE06 and DD-PBE0 at 510 eV. (The cutoffs are smooth, and the program's warnings quote their upper ends, 10% higher.) Another method may prefer another site, spin or path than r²SCAN's. DD-PBE0 is PBE0 with 1/ε∞ of exact exchange, here 0.38. A full shell with a wide gap was tested for a magnetic state only in r²SCAN. There is no spin–orbit coupling, and no thermal or zero-point term. A cell's highest filled and lowest empty Kohn–Sham levels are given where they lie at the guest, shifted for its images, which can put them outside the gap.", "cells": "The film is modelled by 6 periodic cells, with no surface, which were chosen from 8 for a low energy, a wide gap and few dangling bonds. First the learned potential PET-MAD-S 1.6 quenched them from the melt at a median rate of about 70 K/ps, with springs to keep hot anions from pairing. r²SCAN, in an earlier build of our DFT code, then aged each by keeping whichever of over 100 local disturbances lowered it, and r²SCAN+rVV10 relaxed it to zero stress. This record uses 2 of them.", "check_against_measurements": "We found no measured energy of solution or charge level to check these against. Ten ions' bonds in silica, two silicate glasses and As₂Se₃ were a mean of 3.7% from those in X-ray absorption, and mostly too long, which missed our mark of 3%. The measured ions have compensating charges nearby, which these lack, and six are in a glass of another composition.", "known_errors": "Cells scatter by a median 0.14 eV, and in 10 trials another seed's first search moved the stablest energy by a mean of 0.15 eV (each about 6% of a typical one), and at worst by 0.65 eV. In cells four times as large, 9 energies at charge +1 moved by a mean of 0.02 eV (about 1%), 16 at +2 by 0.10 eV (2%), and 10 at higher charges by 0.25 eV (5%), and at worst by 0.53 eV. About a tenth of charged sites have a potential that is centred away from the guest, and can be further off. VASP's r²SCAN, at the same structures, differed from 21 energies of solution by a mean of 0.04 eV (1.5%). A search twice as hard found a site over 0.1 eV lower for 16 of 81 charges, and ended that much higher for 3. Real films have rarer and deeper sites, and other defects, than a few small cells do, and their density may differ.", "film_alone": {"atoms_in_a_cell": {"Ca": 11, "Mg": 11, "O": 66, "Si": 22}, "density_g_per_cm3": 2.88, "r²SCAN_permittivity_at_Γ_as_a_median_of_three_cells": {"static": 7.91, "optical": 2.63}, "gap_at_Γ_eV": {"r²SCAN": 4.8, "r²SCAN+rVV10": 4.7, "PBEsol": 4.13, "HSE06": 5.9, "DD-PBE0": 7.95}}, "definitions": "An energy of solution is that of moving one atom from its own crystal (hcp Tl, relaxed in each semilocal method on a dense mesh), or from the vacuum, to the lowest site found in a cell. Any electrons go to or from the middle of that method's gap. A real contact sets another Fermi level, and each eV higher adds the charge × 1 eV, so a negative energy needn't mean that the metal dissolves. A charge is the whole cell's, and needn't be the guest's oxidation state. Its images are corrected by Kumagai and Oba's scheme. Charges from 0 to +3 were tried. A learned potential relaxed over 100 starts in a cell, in its voids and its bonds, and at each charge r²SCAN relaxed the lowest few and some others. In cell 1 r²SCAN also started from low sites found there for Pb, In and Cs. In cell 2 r²SCAN also started from low sites found there for Zr and Cs. The guest replaces no atom, so a slow reaction with the film could end lower. A charge has values only if r²SCAN leaves no loose electron, hole or spin in the film in at least half of the cells, though the film's own bonds may take up or give a pair of electrons. A level under 0 or over the gap lies in a band. Two of the film's atoms count as bonded up to 0.33 Å over their covalent radii's sum, unless both are Si, Ge, B or P and they share two or more N, O or C neighbours. A bond is listed as broken or made only if their distance also changes by over 0.5 Å, and a metal's contacts with metals, Si or Ge aren't listed.", "stablest_charge_at_mid-gap": {"r²SCAN": "+1", "r²SCAN+rVV10": "+1", "PBEsol": "+1", "HSE06": "+1", "DD-PBE0": "+1"}, "its_mean_energy_of_solution_eV": {"from_its_crystal": {"r²SCAN": 0.28, "r²SCAN+rVV10": 0.04, "PBEsol": 0.32}, "from_the_free_atom": {"r²SCAN": -1.8, "r²SCAN+rVV10": -2.31, "PBEsol": -2.06, "HSE06": -1.57, "DD-PBE0": -1.83}}, "references'_moments_μB": {"the_free_atom": 1.0}, "mean_charge_levels_over_the_valence_edge_eV": {"r²SCAN": {"+3/+1": 0.79, "+1/0": 4.41}, "r²SCAN+rVV10": {"+3/+1": 0.79, "+1/0": 4.37}, "PBEsol": {"+3/+1": 0.61, "+1/0": 4.11}, "HSE06": {"+3/+1": 1.67, "+1/0": 5.34}, "DD-PBE0": {"+3/+1": 2.93, "+1/0": 6.61}}, "methods_agree_on": {"the_stablest_charge": true, "the_sign_from_its_crystal": true, "the_sign_from_the_free_atom": true}, "by_charge": {"0": {"mean_from_its_crystal_eV": {"r²SCAN": 2.29, "r²SCAN+rVV10": 2.06, "PBEsol": 2.37}, "mean_from_the_free_atom_eV": {"r²SCAN": 0.21, "r²SCAN+rVV10": -0.3, "PBEsol": -0.02, "HSE06": 0.81, "DD-PBE0": 0.8}, "r²SCAN_lowest_sites": {"cell 1": {"from_its_crystal_eV": 2.32, "film's_bonds_changed": {"broken": {"Ca–O": 3, "Mg–O": 3, "Si–O": 2}, "made": {"Ca–O": 1, "Mg–O": 7, "Si–O": 1}}, "neighbours_Å": "O 2.60, O 2.60, Mg 3.29", "guest's_Bader_charge_e": 0.76, "cell's_moment_μB": 1.0, "atoms_within_3.6_Å_of_the_guest_xyz": "O -1.13 2.02 -1.19; O -0.49 -2.03 -1.55; O -1.31 -0.56 2.53; O -0.38 2.39 1.73; O 1.70 -2.31 0.78; O 2.52 0.15 1.76; O -3.02 0.42 0.72; Si -2.65 -0.78 1.69; O 1.42 2.87 -0.55; Mg 1.36 -2.70 -1.19; O 2.17 -0.92 -2.28; Si -1.64 -1.44 -2.45; Mg 2.38 2.05 0.97; O -1.24 0.05 -3.08; Si -0.05 3.18 -1.14"}, "cell 2": {"from_its_crystal_eV": 2.26, "film's_bonds_changed": {"broken": {"Ca–O": 2, "Mg–O": 5, "Si–O": 2}, "made": {"Ca–O": 3, "Mg–O": 6, "Si–O": 1}}, "neighbours_Å": "none (the nearest is O at 2.72)", "guest's_Bader_charge_e": 0.21, "cell's_moment_μB": 1.0, "guest's_Hirshfeld_moment_μB": 0.4, "atoms_within_3.6_Å_of_the_guest_xyz": "O 1.57 -0.24 2.21; O -2.41 -1.41 0.15; O -2.17 1.08 1.41; O 2.60 1.08 -0.05; O -0.17 -1.29 -2.50; Si -2.84 -0.39 1.31; O 0.13 1.65 -2.77; Si -0.49 0.24 -3.19; O 1.45 2.23 2.03; Si 2.19 2.48 0.62; O -2.09 0.21 -2.73; Ca -1.01 -3.08 1.26; Si 1.18 1.08 3.15"}}}, "+1": {"mean_from_its_crystal_eV": {"r²SCAN": 0.28, "r²SCAN+rVV10": 0.04, "PBEsol": 0.32}, "mean_from_the_free_atom_eV": {"r²SCAN": -1.8, "r²SCAN+rVV10": -2.31, "PBEsol": -2.06, "HSE06": -1.57, "DD-PBE0": -1.83}, "r²SCAN_lowest_sites": {"cell 1": {"from_its_crystal_eV": 0.09, "charge_correction_in_that_eV": 0.14, "film's_bonds_changed": {"broken": {"Ca–O": 4, "Mg–O": 2}, "made": {"Ca–O": 5, "Mg–O": 1}}, "neighbours_Å": "O 2.60, O 2.65, Ca 3.24", "guest's_Bader_charge_e": 0.76, "cell's_moment_μB": 0, "highest_filled_level": {"over_the_film's_valence_edge_eV": 0.27, "share_on_the_guest": 0.27}, "atoms_within_3.6_Å_of_the_guest_xyz": "O -0.02 0.72 -2.49; O -2.34 1.22 -0.26; O 0.14 0.73 2.72; O 1.97 -1.81 -0.92; O 0.78 -2.31 1.55; O 1.15 2.62 -0.85; O -1.38 -2.75 -0.23; Si 0.63 2.19 -2.30; Ca -1.97 1.51 2.08; O 3.26 0.11 0.29; Si 1.90 -2.77 0.46; Mg 0.71 -1.15 3.11; Si 3.35 -0.82 -1.03"}, "cell 2": {"from_its_crystal_eV": 0.48, "charge_correction_in_that_eV": 0.22, "film's_bonds_changed": {"broken": {"Ca–O": 2, "Mg–O": 5, "Si–O": 2}, "made": {"Ca–O": 2, "Mg–O": 6, "Si–O": 1}}, "neighbours_Å": "O 2.65, O 2.71", "guest's_Bader_charge_e": 0.76, "cell's_moment_μB": 0, "atoms_within_3.6_Å_of_the_guest_xyz": "O -2.03 0.80 1.50; O -2.08 -1.70 0.34; O 1.50 -0.60 2.23; O 2.67 0.77 0.06; O 0.20 1.28 -2.51; O -0.13 -1.59 -2.36; Si -0.45 -0.08 -3.06; Si -2.67 -0.69 1.45; O 1.46 1.89 2.10; Si 2.26 2.18 0.72; O -2.04 -0.08 -2.60; O 1.20 3.14 -0.18; Si 1.20 0.73 3.22"}}}, "+2": {"mean_from_its_crystal_eV": {"r²SCAN": 2.6, "r²SCAN+rVV10": 2.3, "PBEsol": 2.45}, "mean_from_the_free_atom_eV": {"r²SCAN": 0.52, "r²SCAN+rVV10": -0.05, "PBEsol": 0.07, "HSE06": 0.55, "DD-PBE0": 0.17}, "r²SCAN_lowest_sites": {"cell 1": {"from_its_crystal_eV": 2.3, "charge_correction_in_that_eV": 0.76, "film's_bonds_changed": {"broken": {"Ca–O": 4, "Mg–O": 1}, "made": {"Ca–O": 5, "Mg–O": 1}}, "neighbours_Å": "O 2.37, O 2.43, O 2.58", "guest's_Bader_charge_e": 1.14, "cell's_moment_μB": 1.0, "guest's_Hirshfeld_moment_μB": 0.36, "highest_filled_level": {"over_the_film's_valence_edge_eV": -0.34, "share_on_the_guest": 0.34}, "lowest_empty_level": {"over_the_film's_valence_edge_eV": 0.32, "share_on_the_guest": 0.37}, "atoms_within_3.6_Å_of_the_guest_xyz": "O -2.03 1.19 -0.24; O 0.16 0.74 -2.30; O 0.85 -1.97 1.45; O -1.24 -2.50 -0.24; O 2.09 -1.64 -0.95; O 0.25 0.86 2.70; O 1.21 2.74 -0.77; Si 0.74 2.27 -2.21; Si 1.99 -2.58 0.43; Ca -1.87 1.70 2.15; O 3.36 0.24 0.32; Mg 0.85 -1.00 3.15; Si -2.75 -2.15 -0.67; O -3.46 -0.96 0.19"}, "cell 2": {"from_its_crystal_eV": 2.9, "charge_correction_in_that_eV": 0.83, "film's_bonds_changed": {"broken": {"Ca–O": 3, "Mg–O": 4, "Si–O": 2}, "made": {"Ca–O": 2, "Mg–O": 7, "Si–O": 1}}, "neighbours_Å": "O 2.41, O 2.45, O 2.52, O 2.54, O 2.70", "guest's_Bader_charge_e": 1.15, "cell's_moment_μB": 1.0, "guest's_Hirshfeld_moment_μB": 0.36, "highest_filled_level": {"over_the_film's_valence_edge_eV": -0.48, "share_on_the_guest": 0.35}, "lowest_empty_level": {"over_the_film's_valence_edge_eV": 0.18, "share_on_the_guest": 0.37}, "atoms_within_3.6_Å_of_the_guest_xyz": "O -1.91 -1.47 0.13; O 0.22 1.18 -2.14; O 2.40 0.77 0.04; O -1.91 0.85 1.43; O 1.43 -0.57 2.21; O -0.13 -1.58 -2.32; Si -2.60 -0.63 1.35; Si -0.42 -0.05 -2.98; Si 2.16 2.22 0.72; O 1.39 1.94 2.12; O -2.03 0.00 -2.67; O 1.11 3.19 -0.17; Si 1.16 0.77 3.22"}}}, "+3": {"mean_from_its_crystal_eV": {"r²SCAN": 3.51, "r²SCAN+rVV10": 3.17, "PBEsol": 3.22}, "mean_from_the_free_atom_eV": {"r²SCAN": 1.43, "r²SCAN+rVV10": 0.82, "PBEsol": 0.84, "HSE06": 0.98, "DD-PBE0": 0.27}, "r²SCAN_lowest_sites": {"cell 1": {"from_its_crystal_eV": 3.48, "charge_correction_in_that_eV": 1.5, "film's_bonds_changed": {"broken": {"Ca–O": 9, "Mg–O": 1}, "made": {"Ca–O": 9}}, "neighbours_Å": "O 2.19, O 2.20, O 2.22, O 2.30, O 2.37, O 2.46", "guest's_Bader_charge_e": 1.68, "cell's_moment_μB": 0, "lowest_empty_level": {"over_the_film's_valence_edge_eV": 2.03, "share_on_the_guest": 0.35}, "atoms_within_3.6_Å_of_the_guest_xyz": "O -0.10 -0.53 -2.13; O -0.85 -1.85 0.84; O 0.56 2.13 0.32; O 2.10 -0.80 0.46; O -2.00 0.63 1.09; O 0.55 0.20 2.39; O -2.62 -0.26 -1.32; Si 2.06 -0.36 2.09; Si -1.68 -1.03 -2.39; Mg -1.32 -0.79 2.69; Si -3.19 0.57 -0.03; Ca 2.20 -1.41 -2.11; Ca -0.88 2.23 2.42; Si -0.54 -3.42 0.93"}, "cell 2": {"from_its_crystal_eV": 3.55, "charge_correction_in_that_eV": 1.29, "film's_bonds_changed": {"broken": {"Ca–O": 9, "Mg–O": 7, "Si–O": 3}, "made": {"Ca–O": 7, "Mg–O": 12, "Si–O": 2}}, "neighbours_Å": "O 2.27, O 2.28, O 2.28, O 2.31, O 2.33, O 2.33, O 2.44", "guest's_Bader_charge_e": 1.72, "cell's_moment_μB": 0, "lowest_empty_level": {"over_the_film's_valence_edge_eV": 1.96, "share_on_the_guest": 0.36}, "atoms_within_3.6_Å_of_the_guest_xyz": "O 0.88 0.71 1.97; O 1.68 -1.11 -1.06; O 0.59 2.19 -0.21; O -1.26 -1.58 -1.11; O -0.92 -1.60 1.41; O -1.89 1.13 0.77; O -1.31 1.12 -1.72; Si -1.82 -2.30 0.25; Mg -0.32 2.52 1.62; Si -2.57 1.59 -0.67; Mg 0.54 -2.10 -2.45; Si -0.72 0.76 -3.20; Ca 3.07 0.41 1.51; O -0.69 -0.83 -3.42; Ca -2.28 -0.20 2.77"}}}}, "doubts": ["Some of these results are doubtful; see the notes after them."], "notes_on_the_results": {"doubts": ["At charge 0 in cell 1, in PBEsol, an electron lies in the film, away from the guest.", "At charge 0 in cell 1, in r²SCAN, r²SCAN+rVV10, HSE06 and DD-PBE0, much of the spin lies in the film, away from the guest."]}, "run_times": ["the guest's starting places, by geometry alone, 2 runs: 10 s each on 4 vCPUs (AMD EPYC 9755).", "relaxations with a learned potential, and not DFT, 16 runs (111 atoms): 7 to 38 s each on one shared H100.", "relaxations at each charge, in r²SCAN at the searches' cutoff, in our DFT code, 2 runs (111 atoms): 64 to 79 s each on one H100.", "relaxations at each charge, in r²SCAN at the searches' cutoff, in our DFT code, 10 runs (111 atoms): 174 to 893 s each on 4 vCPUs (AMD EPYC 9755).", "single points in r²SCAN, then r²SCAN+rVV10, then PBEsol, with the search for lower states, in our DFT code, 10 runs (110 to 111 atoms): 50 to 525 s each on 8 vCPUs (AMD EPYC, AMD EPYC 9755, Intel Xeon).", "single points in HSE06, then DD-PBE0, with the search for lower states, in our DFT code, 2 runs (110 atoms): 20 to 23 s each on one H200.", "relaxations of the film with the guest taken out, in r²SCAN at the searches' cutoff, in our DFT code, 5 runs (110 atoms): 138 to 549 s each on 4 vCPUs (AMD EPYC 9755).", "single points in r²SCAN, with the search for lower states, in our DFT code, 5 runs (110 atoms): 100 to 253 s each on 8 vCPUs (AMD EPYC 9755).", "single points in HSE06, then DD-PBE0, with the search for lower states, in our DFT code, 8 runs (111 atoms): 15 to 38 s each on one H100.", "the free atom in r²SCAN, in our DFT code (1 atoms): 1,729 s on 8 vCPUs (Intel Xeon).", "the free atom in r²SCAN+rVV10, in our DFT code (1 atoms): 663 s on 8 vCPUs (AMD EPYC).", "the free atom in PBEsol, in our DFT code (1 atoms): 1,357 s on 8 vCPUs (Intel Xeon).", "the free atom in HSE06, in our DFT code (1 atoms): 475 s on 8 vCPUs (Intel Xeon).", "the free atom in DD-PBE0, in our DFT code (1 atoms): 538 s on 8 vCPUs (AMD EPYC 9755).", "the guest's own crystal, relaxed in r²SCAN, in our DFT code (2 atoms): 27 s on 8 vCPUs (AMD EPYC).", "the guest's own crystal, relaxed in r²SCAN+rVV10, in our DFT code (2 atoms): 35 s on 8 vCPUs (Intel Xeon).", "the guest's own crystal, relaxed in PBEsol, in our DFT code (2 atoms): 21 s on 8 vCPUs (Intel Xeon)."]}